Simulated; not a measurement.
{"material": "amorphous Si₅₀Ti₂₅Zr₂₅ oxide", "nominal_atomic_percent": {"O": 66.67, "Si": 16.67, "Ti": 8.33, "Zr": 8.33}, "how_its_cells_were_made": "The learned potential PET-MAD-S 1.6 cooled 6 melts of about 100 atoms (starting temperature 3600 to 4300 K) at 79 to 95 K/ps, with its pressure corrected to DFT's, to 45% of their starting temperature, and then to 300 K in a few ps. VASP, in r²SCAN+rVV10 without spin, then relaxed each glass's atoms and volume at 0 K. Springs kept the hot anions from pairing. So fast a quench leaves more disorder than a real glass has, and the composition may really crystallise or unmix.", "cell": "Number 2 of 6. One cell's values scatter about the glass's.", "atoms_in_the_cell": {"O": 66, "Si": 16, "Ti": 8, "Zr": 9}, "structure": {"method": "A learned potential's quench, last relaxed in r²SCAN+rVV10 by our DFT code.", "cubic_cell_side_angstrom": 10.912, "positions_angstrom": {"O": [[7.95, 1.62, 8.51], [0.28, 6.32, 9.42], [5.37, 1.74, 8.31], [4.72, 5.6, 8.6], [2.25, 6.37, 7.59], [1.69, 2.46, 0.45], [4.44, 7.46, 6.77], [3.95, 4.91, 6.18], [5.93, 0.72, 3.28], [4.11, 3.19, 9.96], [7.76, 1.22, 1.34], [0.58, 3.45, 6.55], [3.9, 4.4, 1.42], [4.08, 9.51, 2.33], [9.6, 7.8, 7.96], [8.25, 2.07, 3.7], [9.81, 4.44, 4.75], [1.96, 10.77, 5.54], [0.33, 3.21, 9.05], [1.62, 6.51, 1.83], [9.97, 10.8, 5.91], [9.85, 4.37, 10.87], [7.73, 9.78, 3.03], [10.24, 2.73, 2.01], [5.81, 5.79, 0.0], [6.19, 3.09, 2.23], [1.52, 8.8, 2.83], [6.78, 3.69, 9.55], [0.55, 8.64, 9.66], [10.0, 1.32, 10.53], [6.49, 3.68, 7.01], [3.95, 1.78, 1.64], [4.68, 2.02, 5.62], [2.14, 9.37, 7.82], [6.27, 4.91, 4.55], [10.05, 0.23, 2.95], [10.78, 6.48, 3.56], [2.73, 2.84, 7.99], [5.09, 9.92, 5.31], [7.01, 6.98, 7.35], [10.89, 2.13, 4.42], [10.64, 7.58, 0.89], [6.16, 10.89, 10.36], [9.04, 9.78, 0.72], [7.87, 9.02, 6.39], [0.48, 8.36, 5.82], [8.16, 6.09, 3.23], [5.27, 8.27, 10.34], [2.08, 10.91, 1.34], [6.31, 7.87, 4.6], [3.39, 0.82, 10.09], [2.6, 8.56, 0.35], [4.36, 6.43, 3.41], [2.66, 5.84, 10.4], [4.07, 3.6, 3.72], [10.08, 8.73, 3.06], [8.74, 5.18, 8.34], [1.52, 4.4, 4.25], [3.57, 0.49, 7.69], [0.99, 0.97, 7.73], [6.31, 7.68, 1.87], [9.07, 6.73, 5.61], [8.74, 10.01, 9.07], [7.7, 7.23, 10.33], [7.0, 0.81, 6.22], [5.71, 9.79, 7.77]], "Si": [[6.28, 7.35, 0.31], [9.79, 1.85, 3.26], [7.02, 1.74, 2.67], [2.11, 10.83, 7.15], [3.8, 6.06, 7.31], [1.15, 2.6, 7.79], [4.58, 3.13, 2.26], [3.8, 1.98, 8.86], [0.32, 7.57, 2.46], [9.15, 9.87, 2.36], [0.3, 3.65, 4.96], [8.47, 7.55, 6.82], [2.61, 9.42, 1.74], [9.4, 5.93, 4.24], [2.76, 1.31, 0.68], [6.73, 2.7, 8.28]], "Ti": [[10.25, 4.8, 9.23], [1.44, 7.15, 10.87], [5.22, 3.82, 5.52], [4.15, 4.91, 10.43], [5.23, 0.57, 6.39], [5.84, 8.48, 6.39], [6.31, 6.42, 3.52], [10.77, 2.73, 0.28]], "Zr": [[6.9, 5.6, 8.97], [8.48, 10.84, 7.14], [8.14, 0.56, 10.45], [9.56, 8.4, 10.09], [0.87, 7.81, 7.71], [4.76, 9.98, 9.52], [5.78, 9.63, 3.34], [0.35, 9.92, 4.71], [2.87, 5.3, 3.07]]}}, "density": {"method": "The volume that VASP's r²SCAN+rVV10 gave after the learned potential's quench.", "known_error": "It was 4% from the measured density (root mean square) in 45 oxide glasses and dense films.", "g_per_cm3": 3.46}, "thermal_conductivity": {"method": "Calculated by the harmonic theory of Allen and Feldman, in r²SCAN+rVV10 without spin, by our plane-wave PAW DFT code. That relaxed the cell's atoms again at its volume, to 0.003 eV/Å, and found its force constants by perturbation theory, at 500 eV and Γ. They were interpolated to 4×4×4 wavevectors, with the long-ranged forces of the Born charges. A mode's diffusivity sums its couplings to the others by the heat flux, and we gave that sum's delta function a Gaussian's standard deviation of 1.3 meV, which is four spacings of the lower half of the modes. The modes have Bose–Einstein statistics, and the structure is frozen at every temperature. Anharmonicity, the long free paths of sound waves, any electrons' heat and a film's interfaces are left out.", "known_error": "It usually reads low, and it failed its check on films. For about 55 bulk oxide glasses at room temperature, it gave a median 0.8 of the measured value, and 0.65 to 1.1 for eight in ten. About a quarter of those were measured as diffusivities, which we multiplied by our own heat capacities. For 19 oxide and nitride films the median was 0.8 too, but that range was 0.5 to 1.6, and it predicted the changes between one laboratory's films no better than assuming none. In–Zn and In–Ga–Zn oxides read 0.45 to 0.75, and no oxide of Hf or Zr could be checked. Other temperatures are nearly unchecked, and the cold values can be much lower still, as Si₃N₄'s was at 100 K.", "at_300_k_w_per_m_k": 0.861, "along_x_y_and_z_at_300_k_w_per_m_k": [0.888, 0.906, 0.79], "by_temperature_w_per_m_k": {"100 K": 0.421, "150 K": 0.587, "200 K": 0.706, "250 K": 0.794, "300 K": 0.861, "400 K": 0.953, "500 K": 1.01, "600 K": 1.05}}, "dielectric_response": {"method": "Perturbation theory in r²SCAN+rVV10 by our DFT code, on a shifted 2×2×2 mesh, with the ions' part from the harmonic modes at Γ. One soft mode can dominate that part in a cell.", "known_error": "These weren't themselves checked against measurements. In 356 oxide cells both constants were a median 2% above those of a method in VASP, whose static constant erred by about 25% against measured oxides. That one was 1.6 to 1.8 times too high for five of nine films with much La or Zr, and only 0.4 to 0.6 of the four highest measured constants, those of Nb₂O₅, SrTa₂O₆, LaLuO₃ and a bismuth borate.", "electronic_dielectric_constant": 3.42, "static_dielectric_constant": 10.8, "mean_born_charges_e": {"O": -2.1, "Si": 3.62, "Ti": 4.65, "Zr": 4.85}}, "run_times": ["r²SCAN+rVV10 relaxation, perturbation theory with a field and Allen–Feldman sums in our DFT code (99 atoms): 490 s on 16 vCPUs (AMD EPYC)."]}